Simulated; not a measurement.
{"formula": "La2PtAg", "space_group": "P2_1/m", "property": "orbital make-up of the electronic states", "method": {"name": "r²SCAN, with Löwdin's projections of the states", "program": "our DFT code", "known_error": "In our tests on 61 crystals, our DFT code and VASP agreed within 0.05 eV on a centre and 1 point on a share nine times in ten, but another choice of orbitals often changes a share by 10 to 60% of itself, and typically moves a centre by 0.1 eV, or by 0.3 for an early metal's d and 0.7 for a metal's p."}, "notes": ["Our DFT code projects the states on free atoms' orbitals, made orthogonal by Löwdin's method, and our own script averages over energy, so counts and shares are approximate.", "A shell's centre is the mean energy of the middle 80% of its filled states, over all its element's atoms, and its marks are the means around their 10% and 90% points. Its count includes its share of the bonds, so a formally empty shell has one too.", "Energies are from the Fermi level, and states are counted down to −12 eV, or −17 for La 5d. A shell may have gaps between its marks, so its centre is a mean and needn't be a level. Weight in a distant band can pull a mark far out, and the centre too.", "Densities of states are of both spins, and are converged to about 5%, except beside narrow peaks and in dips. Those at the Fermi level are averaged over about 0.1 eV, so beside a steep edge they take in its tail.", "The rest of the states lies in shells that aren't named, such as most elements' outer s, or in no orbital, as between the atoms. Most metals' empty p shells aren't projected on, so their neighbours' counts and shares take in part of that weight.", "The d shell of La is wide enough to take in part of the neighbours' states, so its weight in the filled states and at the Fermi level can be too high.", "The f shell of La is empty in the free atom, so its count is mixed in from other states, and its weight in the filled states and at the Fermi level depends much on the projection.", "These states are calculated without spin–orbit coupling, which would split Pt 5d."], "values": {"filled_shells": {"La 5d": {"electrons_per_atom": 2.2, "centre_eV": -2.11, "lower_mark_eV": -4.8, "upper_mark_eV": -0.2}, "La 4f": {"electrons_per_atom": 0.2, "centre_eV": -2.16, "lower_mark_eV": -4.8, "upper_mark_eV": -0.2}, "Pt 5d": {"electrons_per_atom": 8.9, "centre_eV": -3.39, "lower_mark_eV": -4.1, "upper_mark_eV": -2.9}, "Ag 4d": {"electrons_per_atom": 9.7, "centre_eV": -5.44, "lower_mark_eV": -5.6, "upper_mark_eV": -4.8}}, "states_at_the_fermi_level_per_eV_per_atom": 0.88, "mean_states_per_eV_per_atom_in_ranges_from_the_fermi_level": {"−1.5 to 0 eV": 0.5, "−0.3 to 0 eV": 0.8, "0 to 0.3 eV": 0.86, "0 to 1.5 eV": 1.17}, "shares_at_the_fermi_level_percent": {"La 5d": 66, "La 4f": 7, "Pt 5d": 4, "Ag 4d": 1, "the rest": 22}, "states_at_the_fermi_level_per_eV_per_atom_of_its_element": {"La 5d": 1.17, "La 4f": 0.12, "Pt 5d": 0.13, "Ag 4d": 0.039}}, "structure": {"cell": {"a": 6.179, "b": 4.647, "c": 8.069, "beta": 111.7}, "sites": [["La", "2e", 0.2184, 0.25, 0.4383], ["La", "2e", 0.2407, 0.25, 0.9221], ["Pt", "2e", 0.6762, 0.25, 0.2936], ["Ag", "2e", 0.6741, 0.25, 0.7912]], "relaxed_in": "r²SCAN", "starting_structure": "a calculated one from the Alexandria database"}, "ground_state": {"method": "r²SCAN", "program": "our DFT code", "energy_above_hull_meV_per_atom": 17, "magnetic_order": "none"}, "notes_on_the_results": {"notes": ["Within 1.5 eV of the Fermi level the density of states, per eV and atom and averaged over about 0.1 eV, is highest (1.81) at +1.35 eV. Within 1.5 eV of the Fermi level it is lowest (0.075) at the lower end of that range.", "The remaining notes are on the crystal's structure and ground state.", "The crystal lies 17 meV per atom above another structure of this formula, one built by analogy with a form of La₂CoAg, in space group P2_1/m too but with its atoms arranged differently."]}, "run_times": {"this_property": ["Our DFT code, r²SCAN single point with density of states (8 atoms, 240 k-points, 1,512-point k-mesh for the density of states): 47 s on 16 vCPUs (AMD EPYC)."]}}